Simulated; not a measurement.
{"formula": "MnCo3C", "space_group": "Pm-3m", "property": "orbital make-up of the electronic states", "method": {"name": "r²SCAN, with Löwdin's projections of the states", "program": "our DFT code", "known_error": "In our tests on 61 crystals, our DFT code and VASP agreed within 0.05 eV on a centre and 1 point on a share nine times in ten, but another choice of orbitals often changes a share by 10 to 60% of itself, and typically moves a centre by 0.1 eV, or by 0.3 for an early metal's d and 0.7 for a metal's p."}, "notes": ["Our DFT code projects the states on free atoms' orbitals, made orthogonal by Löwdin's method, and our own script averages over energy, so counts and shares are approximate.", "A shell's centre is the mean energy of the middle 80% of its filled states, over all its element's atoms, and its marks are the means around their 10% and 90% points. Its count includes its share of the bonds, so a formally empty shell has one too.", "Energies are from the Fermi level, and states are counted down to −12 eV, or −17 for C 2p. A shell may have gaps between its marks, so its centre is a mean and needn't be a level. Weight in a distant band can pull a mark far out, and the centre too.", "Densities of states are of both spins, and are converged to about 5%, except beside narrow peaks and in dips. Those at the Fermi level are averaged over about 0.1 eV, so beside a steep edge they take in its tail.", "The rest of the states lies in shells that aren't named, such as most elements' outer s, or in no orbital, as between the atoms. Most metals' empty p shells aren't projected on, so their neighbours' counts and shares take in part of that weight.", "The remaining notes are on the crystal's structure and ground state.", "r²SCAN puts the magnetic metals Cr, Fe and Co too low in energy beside many of their compounds, so one that has been made can seem unstable, most of all where that element is among its competing phases.", "A non-collinear magnetic order, of which none was calculated, may be lower.", "r²SCAN can give a metal moments that are too large, or that the real one lacks, and can choose the wrong order."], "structure": {"cell": {"a": 3.749}, "sites": [["Mn", "1a", 0, 0, 0], ["Co", "3c", 0, 0.5, 0.5], ["C", "1b", 0.5, 0.5, 0.5]], "relaxed_in": "r²SCAN", "starting_structure": "a calculated one from the Alexandria database"}, "values": {"filled_shells": {"Mn 3d": {"electrons_per_atom": 5.6, "centre_eV": -2.32, "lower_mark_eV": -4.0, "upper_mark_eV": -0.8}, "Co 3d": {"electrons_per_atom": 7.7, "centre_eV": -2.09, "lower_mark_eV": -4.7, "upper_mark_eV": -0.4}, "C 2p": {"electrons_per_atom": 3.5, "centre_eV": -5.59, "lower_mark_eV": -7.2, "upper_mark_eV": -2.5}}, "states_at_the_fermi_level_per_eV_per_atom": 0.46, "mean_states_per_eV_per_atom_in_ranges_from_the_fermi_level": {"−1.5 to 0 eV": 1.47, "−0.3 to 0 eV": 1.07, "0 to 0.3 eV": 0.33, "0 to 1.5 eV": 0.39}, "shares_at_the_fermi_level_percent": {"Co 3d": 64, "C 2p": 17, "Mn 3d": 6, "the rest": 13}, "states_at_the_fermi_level_per_eV_per_atom_of_its_element": {"Mn 3d": 0.14, "Co 3d": 0.49, "C 2p": 0.39}}, "ground_state": {"method": "r²SCAN", "program": "our DFT code", "energy_above_hull_meV_per_atom": 116, "magnetic_order": "ferromagnetic"}, "notes_on_the_results": {"notes": ["Within 1.5 eV of the Fermi level the density of states, per eV and atom and averaged over about 0.1 eV, is highest (2.18) at −0.35 eV. It stays above half of that from −1.03 to −0.18 eV. Within 1.5 eV of the Fermi level it is lowest (0.26) at +0.45 eV."]}, "run_times": {"this_property": ["Our DFT code, r²SCAN single point with density of states (5 atoms, 10×10×10 k-mesh, 18×18×18 k-mesh for the density of states, spin-polarised): 36 s on 4 vCPUs (AMD EPYC)."]}}